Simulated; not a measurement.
{"subject": "Diffusion of Ca along the coincidence interface of Cu(111) with N-terminated WC-type TaN(0001)", "series": ["Solutes and the host's own atoms diffusing along the coincidence interface of Cu(111) with N-terminated WC-type TaN(0001), in which the moving element changes", "Diffusion of Ca along interfaces of Cu (fcc), in which the liner or cap changes"], "method": "Plane-wave PAW r²SCAN, at a cutoff of 510 eV, with no spin–orbit coupling, zero-point energy, tunnelling or entropy. The periodic cell has 147 sites and one defect, 8.8 Å from its images. Its size is fixed, as are the atoms at its second interface, 14.0 Å away through the Cu and 9.9 Å on the other side. The perfect crystal's cell has 108 sites, and meshes that are about as dense. A learned potential proposed the defect's forms and the hops between them, some of several atoms at once, from 4.5 Å into the Cu, where heights are negative, to 1.0 Å beyond the interface. The guest wasn't tried on the sites of the TaN or inside that, where it may lie lower. An optimiser of ours then relaxed on r²SCAN's forces the forms that might be lowest, and the forms and saddles of the lowest routes, aiming at 0.03 eV/Å, on 6 k-points and with a Gaussian smearing of 0.25 eV. Those runs had no spin. It passed by those of the host's hops that the potential, corrected by the case's DFT results, put about 0.3 eV or more under their route's top. Hops in which atoms pass from site to site in a ring round the cell were left out. Each relaxed hop was traced from end to end, in steps that move no atom by more than about 1 Å, so a short one may have no points but its ends and its top. No frequencies were calculated. Each energy is a single point on 35 k-points, with a search for lower electronic states, extrapolated from a smearing of 0.15 eV. There the program solves a few k-points and interpolates to the rest, and the search's trials take a coarser mesh. The other methods are such single points on r²SCAN's deciding structures, on 35 k-points, scaled to their own volume of Cu: PBEsol (480 eV, lengths × 0.9964) and RPBE (480 eV, lengths × 1.0269). Lengths, charges and moments are r²SCAN's. A route is a chain of hops that carries Ca on without end, at least partly along the named direction, and its migration barrier is its highest point over that defect's lowest form. A guest and its vacancy or extra atom travel together, within about half the cell's width, so routes on which they part are left out. Each activation energy counts from the lowest state in its own cell, so where the interface binds the mover it can have a higher one than the crystal and still carry more. An activation energy adds the cost of forming that defect from the lowest state of Ca in the same cell, with the host's atoms taken from or given to the perfect crystal.", "known_errors": "In random cases without a gap, a second search, twice as hard and on another potential, changed the easiest direction's value by 0.03 eV on average (2% of the mean value), and by over 0.1 eV in 4 of 32, and the other direction's by 0.02 eV on average (1% of the mean value), and by over 0.1 eV in 3 of 32. In tests, mostly of metals' grain boundaries, a new search in a cell of about twice the area changed the easiest direction's value by 0.15 eV on average (8% of the mean value), and by over 0.1 eV in 7 of 12, and the other direction's by 0.13 eV on average (6% of the mean value), and by over 0.1 eV in 3 of 11. One ordered boundary or interface at 0 K isn't a real one, which is more disordered and has many routes.", "lab_check": "This sort missed its lab check, of activation energies along wires' interfaces. Differences between liners or caps were off by 0.39 eV, or 128% of their measured size. Real liners and caps are often amorphous, and ours are crystals.", "clean_interface": {"method": "r²SCAN", "surface_cells_of_wire_and_partner": [4, 3], "angle_between_their_shortest_lattice_vectors_deg": 30.0, "wire_strain_percent": 0, "partner_principal_strains_percent": [-0.6, -0.6], "wire_thickness_A": 14.0, "partner_thickness_A": 9.9, "wire_atoms_in_a_full_layer": 12, "wire_atoms_added_at_the_interface": 0, "wires_outer_layers": [{"atoms": 12, "spacing_from_the_partners_first_layer_A": 1.65}], "pairs_across_the_interface": {"Cu-N": {"shortest_A": 1.88, "within_2.44_A": {"pairs_per_nm2": 31.6, "mean_A": 2.1}}, "Cu-Ta": {"shortest_A": 2.92, "within_3.62_A": {"pairs_per_nm2": 40.6, "mean_A": 3.34}}}, "work_of_parting_one_layer_within_the_wire_J_m2": 3.32, "found_by": "learned potentials' searches over translations and the number of the wire's atoms, with the lowest forms relaxed in r²SCAN. The orientation and termination were chosen, and the interface was kept sharp."}, "doubts": ["Some of these results are doubtful; see the notes after them."], "in_the_perfect_crystal": [{"defect": "Ca on a site", "searched": {"PET-MAD": {"starts": 5, "forms": 1}, "r²SCAN": {"forms": 1}}, "forms": [{"form": "A", "Ca": {"neighbours_A": {"Cu": [2.67, 2.67, 2.67, 2.67, 2.67, 2.67, 2.67, 2.67, 2.67, 2.67, 2.67, 2.67]}, "next_atom_beyond_those_A": 3.55, "Voronoi_volume_A3": 13.4, "from_the_nearest_Cu_site_A": 0.0, "Bader_charge_e": 1.2}, "over_the_lowest_form_eV": {"r²SCAN": 0.0}}], "lowest_form_over_the_lowest_state_of_Ca_here_eV": {"r²SCAN": 0.0, "PBEsol": 0.0, "RPBE": 0.0}}, {"defect": "Ca in place of Cu, with one Cu vacancy", "searched": {"PET-MAD": {"starts": 20, "forms": 6, "paths": 11}, "r²SCAN": {"forms": 2, "paths": 1}}, "forms": [{"form": "A", "Ca": {"neighbours_A": {"Cu": [2.53, 2.53, 2.53, 2.53, 2.85, 2.85, 2.86, 2.87]}, "next_atom_beyond_those_A": 3.28, "Voronoi_volume_A3": 16.3, "from_the_nearest_Cu_site_A": 1.24, "Bader_charge_e": 1.28}, "emptiest_Cu_site_before_it_was_emptied": {"neighbours_A": {"Cu": [2.53, 2.53, 2.53, 2.53, 2.53, 2.53, 2.53, 2.53, 2.53, 2.53, 2.53, 2.53]}, "next_atom_beyond_those_A": 3.58, "Voronoi_volume_A3": 11.4}, "nearest_atom_to_that_site_now_A": 1.29, "Ca_to_that_A": 1.29, "over_the_lowest_form_eV": {"r²SCAN": 0.0}}, {"form": "B", "Ca": {"neighbours_A": {"Cu": [2.66, 2.66, 2.66, 2.67, 2.67, 2.67, 2.67, 2.68, 2.68, 2.68, 2.68, 2.68]}, "next_atom_beyond_those_A": 3.53, "Voronoi_volume_A3": 13.5, "from_the_nearest_Cu_site_A": 0.03, "Bader_charge_e": 1.2}, "emptiest_Cu_site_before_it_was_emptied": {"neighbours_A": {"Cu": [2.53, 2.53, 2.53, 2.53, 2.53, 2.53, 2.53, 2.53, 2.53, 2.53, 2.53, 2.53]}, "next_atom_beyond_those_A": 3.58, "Voronoi_volume_A3": 11.4}, "nearest_atom_to_that_site_now_A": 2.38, "Ca_to_that_A": 4.35, "over_the_lowest_form_eV": {"r²SCAN": 0.7}}], "lowest_form_over_the_lowest_state_of_Ca_here_eV": {"r²SCAN": 0.42, "PBEsol": 0.54, "RPBE": 0.36}, "main_hops": [{"hop": 1, "between_forms": ["A", "B"], "atoms_that_move_A": [["Cu", 2.35], ["Ca", 1.22]], "Ca_at_the_top": {"neighbours_A": {"Cu": [2.6, 2.61, 2.61, 2.63, 2.68, 2.69, 2.77, 2.78, 2.78, 2.79, 2.86, 2.87]}, "next_atom_beyond_those_A": 3.29, "Voronoi_volume_A3": 14.2, "Bader_charge_e": 1.23}, "top_over_its_two_ends_eV": {"r²SCAN": [0.94, 0.23]}, "top_over_the_lowest_form_eV": {"r²SCAN": 0.94}}], "lowest_route_in_any_direction": {"hops_in_a_repeat": 4, "repeat_A": 2.53, "highest_hop": 1, "migration_barrier_eV": {"r²SCAN": 0.94, "PBEsol": 0.94, "RPBE": 0.8}}}, {"defect": "Ca as an interstitial, or on a site beside an interstitial Cu atom", "not_calculated": "The learned potential put this defect's forms, and any routes that it found, over 1 eV above another's."}], "at_the_interface": [{"defect": "Ca on a site", "searched": {"PET-MAD": {"starts": 20, "forms": 4}, "r²SCAN": {"forms": 1}}, "forms": [{"form": "A", "Ca": {"height_A": -0.64, "neighbours_A": {"N": [2.22, 2.23, 2.4], "Cu": [2.57, 2.63, 2.66, 2.67, 2.67, 2.75, 2.77]}, "next_atom_beyond_those_A": 2.79, "Voronoi_volume_A3": 12.2, "from_the_nearest_Cu_site_A": 0.63, "Bader_charge_e": 1.27}, "over_the_lowest_form_eV": {"r²SCAN": 0.0}}], "lowest_form_over_the_lowest_state_of_Ca_here_eV": {"r²SCAN": 0.22, "PBEsol": 0.1, "RPBE": 0.23}}, {"defect": "Ca in place of Cu, with one Cu vacancy", "searched": {"PET-MAD": {"starts": 96, "forms": 51, "paths": 78}, "r²SCAN": {"forms": 8, "paths": 8, "further_tops_looked_at": 6}}, "forms": [{"form": "A", "Ca": {"height_A": -0.68, "neighbours_A": {"N": [2.18, 2.31, 2.38], "Cu": [2.51, 2.67, 2.67]}, "next_atom_beyond_those_A": 2.83, "Voronoi_volume_A3": 13.9, "from_the_nearest_Cu_site_A": 0.7, "Bader_charge_e": 1.33}, "emptiest_Cu_site_before_it_was_emptied": {"height_A": -0.77, "neighbours_A": {"N": [2.13, 2.14]}, "next_atom_beyond_those_A": 2.48, "Voronoi_volume_A3": 10.9}, "nearest_atom_to_that_site_now_A": 2.1, "Ca_to_that_A": 2.1, "over_the_lowest_form_eV": {"r²SCAN": 0.0}}, {"form": "B", "Ca": {"height_A": -0.67, "neighbours_A": {"N": [2.17, 2.3, 2.4], "Cu": [2.51, 2.65, 2.73, 2.73, 2.78]}, "next_atom_beyond_those_A": 2.87, "Voronoi_volume_A3": 13.8, "from_the_nearest_Cu_site_A": 0.67, "Bader_charge_e": 1.32}, "emptiest_Cu_site_before_it_was_emptied": {"height_A": -0.77, "neighbours_A": {"N": [2.13, 2.14]}, "next_atom_beyond_those_A": 2.48, "Voronoi_volume_A3": 10.9}, "nearest_atom_to_that_site_now_A": 2.11, "Ca_to_that_A": 2.11, "over_the_lowest_form_eV": {"r²SCAN": 0.05}}, {"form": "C", "Ca": {"height_A": -0.8, "neighbours_A": {"N": [2.28, 2.36, 2.39], "Cu": [2.55, 2.6, 2.6, 2.85]}, "next_atom_beyond_those_A": 2.9, "Voronoi_volume_A3": 14.3, "from_the_nearest_Cu_site_A": 0.94, "Bader_charge_e": 1.36}, "emptiest_Cu_site_before_it_was_emptied": {"height_A": -0.98, "neighbours_A": {"N": [1.88], "Cu": [2.42, 2.42, 2.42, 2.48, 2.48, 2.48, 2.59, 2.59, 2.59]}, "next_atom_beyond_those_A": 3.41, "Voronoi_volume_A3": 10.5}, "nearest_atom_to_that_site_now_A": 1.55, "Ca_to_that_A": 1.55, "over_the_lowest_form_eV": {"r²SCAN": 0.37}}, {"form": "D", "Ca": {"height_A": -0.79, "neighbours_A": {"N": [2.18, 2.33, 2.62], "Cu": [2.53, 2.62, 2.65, 2.7]}, "next_atom_beyond_those_A": 2.83, "Voronoi_volume_A3": 14.0, "from_the_nearest_Cu_site_A": 0.4, "Bader_charge_e": 1.33}, "emptiest_Cu_site_before_it_was_emptied": {"height_A": -0.77, "neighbours_A": {"N": [2.13, 2.14]}, "next_atom_beyond_those_A": 2.48, "Voronoi_volume_A3": 10.9}, "nearest_atom_to_that_site_now_A": 2.18, "Ca_to_that_A": 2.19, "over_the_lowest_form_eV": {"r²SCAN": 0.47}}, {"form": "E", "Ca": {"height_A": -0.66, "neighbours_A": {"N": [2.21, 2.21]}, "next_atom_beyond_those_A": 2.5, "Voronoi_volume_A3": 12.3, "from_the_nearest_Cu_site_A": 0.51, "Bader_charge_e": 1.28}, "emptiest_Cu_site_before_it_was_emptied": {"height_A": -0.77, "neighbours_A": {"N": [2.13, 2.14]}, "next_atom_beyond_those_A": 2.48, "Voronoi_volume_A3": 10.9}, "nearest_atom_to_that_site_now_A": 2.01, "Ca_to_that_A": 4.05, "over_the_lowest_form_eV": {"r²SCAN": 0.66}}], "lowest_form_over_the_lowest_state_of_Ca_here_eV": {"r²SCAN": 0.0, "PBEsol": 0.0, "RPBE": 0.0}, "main_hops": [{"hop": 1, "between_forms": ["E", "C"], "atoms_that_move_A": [["Cu", 2.4], ["Ca", 1.44]], "Ca_at_the_top": {"height_A": -0.81, "neighbours_A": {"N": [2.23, 2.27]}, "next_atom_beyond_those_A": 2.6, "Voronoi_volume_A3": 13.1, "Bader_charge_e": 1.31}, "top_over_its_two_ends_eV": {"r²SCAN": [0.29, 0.58]}, "top_over_the_lowest_form_eV": {"r²SCAN": 0.95}}, {"hop": 2, "between_forms": ["B", "D"], "atoms_that_move_A": [["Cu", 2.44], ["Ca", 0.99]], "Ca_at_the_top": {"height_A": -0.71, "neighbours_A": {"N": [2.2, 2.22]}, "next_atom_beyond_those_A": 2.5, "Voronoi_volume_A3": 13.2, "Bader_charge_e": 1.31}, "top_over_its_two_ends_eV": {"r²SCAN": [0.99, 0.58]}, "top_over_the_lowest_form_eV": {"r²SCAN": 1.05}}], "lowest_route_along_[-101]": {"highest_hop": 2, "migration_barrier_eV": {"r²SCAN": 1.05, "PBEsol": 1.08, "RPBE": 0.94}}, "lowest_route_along_[1-21]": {"highest_hop": 2, "migration_barrier_eV": {"r²SCAN": 1.05, "PBEsol": 1.08, "RPBE": 0.94}}}, {"defect": "Ca as an interstitial, or on a site beside an interstitial Cu atom", "not_calculated": "The learned potential put this defect's forms, and any routes that it found, over 1 eV above another's."}], "result": {"in the perfect crystal": {"carried_in_r²SCAN_by": "Ca in place of Cu, with one Cu vacancy", "activation_energy_eV": {"r²SCAN": 1.35, "PBEsol": 1.47, "RPBE": 1.16}}, "along [-101]": {"carried_in_r²SCAN_by": "Ca in place of Cu, with one Cu vacancy", "activation_energy_eV": {"r²SCAN": 1.05, "PBEsol": 1.08, "RPBE": 0.94}}, "along [1-21]": {"carried_in_r²SCAN_by": "Ca in place of Cu, with one Cu vacancy", "activation_energy_eV": {"r²SCAN": 1.05, "PBEsol": 1.08, "RPBE": 0.94}}, "segregation_energy_eV_negative_if_bound": {"r²SCAN": -2.27, "PBEsol": -2.09, "RPBE": -2.37}, "easiest_top_over_the_lowest_state_in_the_perfect_crystal_eV": {"r²SCAN": -1.22, "PBEsol": -1.0, "RPBE": -1.42}, "easiest_direction_less_the_perfect_crystal_eV": {"r²SCAN": -0.3, "PBEsol": -0.39, "RPBE": -0.21}, "agreement": "The methods agree on the sign. In r²SCAN, PBEsol and RPBE the activation energy is lower along the interface. They span 0.18 eV, or 46% of the largest.", "with_the_segregation_energy_counted": {"about": "That difference plus the segregation energy is the change in the activation energy of the flux of Ca, while it's dilute and in equilibrium with the perfect crystal. A strongly bound one soon fills its sites, and then gains less.", "easiest_direction_less_the_perfect_crystal_eV": {"r²SCAN": -2.57, "PBEsol": -2.48, "RPBE": -2.58}, "agreement": "The methods agree on the sign. In r²SCAN, PBEsol and RPBE that flux has a lower activation energy along the interface. They span 0.10 eV, or 4% of the largest."}, "log10_rates": {"about": "The common logarithm of (kT/h) exp(−E/kT), per second, with that activation energy as E. The prefactor is assumed, and entropies and correlation are left out, so it may be off by a few powers of ten.", "at_100_C": {"easiest direction": {"r²SCAN": -1.3, "PBEsol": -1.7, "RPBE": 0.2, "spread": 1.9}, "perfect crystal": {"r²SCAN": -5.3, "PBEsol": -7.0, "RPBE": -2.8, "spread": 4.2}}, "at_400_C": {"easiest direction": {"r²SCAN": 5.3, "PBEsol": 5.1, "RPBE": 6.1, "spread": 1.0}, "perfect crystal": {"r²SCAN": 3.0, "PBEsol": 2.1, "RPBE": 4.5, "spread": 2.4}}}}, "structures": {"of": "Ca in place of Cu, with one Cu vacancy, at the interface, relaxed in r²SCAN", "cell_A": [[7.5849, 4.3791, 0.0], [-7.5849, 4.3791, 0.0], [0.0, 0.0, 23.9352]], "interface_at_z_A": 11.97, "symbols": "Ta Ta Ta N N N Ta Ta Ta N N N Ta Ta Ta N N N Cu Cu Cu Cu Cu Cu Cu Cu Cu Cu Cu Cu N N N Ta Ta Ta N N N Ta Ta Ta N N N N N N Ta Ta Ta N N N Ta Ta Ta N N N N N N Ta Ta Ta N N N Ta Ta Ta N N N Cu Cu Cu Cu Cu Cu Cu Cu Cu Cu Cu Cu Cu Cu Cu Cu Cu Cu Cu Cu Cu Cu Cu Cu Cu Cu Cu Cu Cu Cu Cu Cu Cu Cu Cu Cu Cu Cu Cu Cu Cu Cu Cu Cu Cu Cu Cu Cu Cu Cu Cu Cu Cu Cu Cu Cu Cu Cu Cu Cu Cu Cu Cu Cu Cu Cu Cu Cu Cu Cu Ca", "lowest_form_A": [[-1.68, 2.92, 19.83], [3.37, 0.01, 19.83], [0.84, 1.46, 19.83], [1.68, 2.92, 20.98], [1.68, 0.0, 21.09], [-0.84, 1.46, 21.1], [-4.21, 7.3, 19.83], [0.84, 4.39, 19.83], [-1.69, 5.84, 19.83], [-0.84, 7.3, 20.98], [-0.84, 4.38, 21.09], [-3.37, 5.84, 21.1], [0.85, 7.3, 19.83], [5.9, 4.39, 19.83], [3.37, 5.84, 19.83], [4.21, 7.3, 20.98], [4.21, 4.38, 21.09], [1.68, 5.84, 21.1], [1.68, 2.92, 22.86], [2.97, 0.68, 22.65], [0.45, 0.78, 22.65], [-0.9, 2.92, 22.65], [-0.84, 7.3, 22.86], [0.45, 5.06, 22.65], [-2.08, 5.16, 22.65], [-3.43, 7.3, 22.65], [4.21, 7.3, 22.86], [5.5, 5.06, 22.65], [2.98, 5.16, 22.65], [1.63, 7.3, 22.65], [1.69, 2.86, 12.79], [1.68, -0.09, 12.85], [-0.84, 1.46, 12.79], [-1.68, 2.9, 14.0], [3.37, -0.03, 14.06], [0.83, 1.43, 14.01], [1.69, 2.9, 15.5], [1.68, -0.02, 15.53], [-0.85, 1.44, 15.5], [3.37, 2.91, 16.92], [3.37, -0.01, 16.94], [0.84, 1.45, 16.92], [1.68, 2.91, 18.34], [1.68, -0.0, 18.35], [-0.84, 1.45, 18.34], [-0.84, 7.26, 12.87], [-0.84, 4.37, 12.78], [-3.34, 5.78, 12.8], [-4.21, 7.27, 14.01], [0.85, 4.34, 14.01], [-1.69, 5.81, 14.04], [-0.85, 7.29, 15.52], [-0.84, 4.36, 15.51], [-3.37, 5.82, 15.52], [0.84, 7.29, 16.94], [0.84, 4.36, 16.92], [-1.68, 5.83, 16.93], [-0.85, 7.29, 18.34], [-0.84, 4.37, 18.34], [-3.37, 5.83, 18.35], [4.2, 7.29, 12.87], [4.18, 4.37, 12.77], [1.69, 5.82, 12.78], [0.84, 7.27, 14.06], [5.9, 4.36, 13.99], [3.37, 5.81, 14.03], [4.22, 7.28, 15.52], [4.22, 4.36, 15.5], [1.68, 5.82, 15.52], [5.9, 7.29, 16.92], [5.9, 4.37, 16.92], [3.37, 5.82, 16.93], [4.21, 7.29, 18.34], [4.21, 4.37, 18.34], [1.68, 5.83, 18.35], [2.96, 2.22, 0.83], [4.22, 0.07, 0.82], [1.68, 0.05, 0.77], [0.4, 2.25, 0.83], [-0.84, 1.56, 2.89], [-2.11, 3.76, 2.86], [0.41, 3.76, 2.86], [1.68, 1.56, 2.86], [0.43, 0.88, 4.92], [-0.86, 3.09, 4.91], [1.69, 3.08, 4.9], [2.95, 0.88, 4.92], [1.7, 0.2, 6.97], [0.38, 2.42, 6.91], [2.99, 2.41, 6.92], [4.21, 0.2, 6.99], [0.36, 3.92, 8.99], [1.66, 1.79, 8.83], [-0.8, 1.74, 9.08], [-2.13, 3.93, 9.06], [1.6, 3.51, 10.95], [-0.89, 3.22, 11.14], [0.43, 6.6, 0.84], [1.7, 4.45, 0.82], [-0.85, 4.43, 0.76], [-2.13, 6.63, 0.84], [-3.37, 5.94, 2.88], [-4.62, 8.14, 2.85], [-2.1, 8.14, 2.86], [-0.85, 5.94, 2.87], [-2.12, 5.27, 4.92], [-3.35, 7.46, 4.9], [-0.82, 7.46, 4.93], [0.42, 5.26, 4.93], [-0.87, 4.6, 6.97], [-2.08, 6.78, 6.97], [0.44, 6.76, 7.03], [1.68, 4.59, 6.99], [-2.05, 8.3, 9.02], [-0.84, 6.09, 9.08], [-3.36, 6.12, 9.02], [-4.62, 8.29, 9.01], [-0.83, 7.57, 11.01], [0.28, 5.41, 11.26], [-2.22, 5.47, 11.16], [-3.32, 7.77, 11.06], [5.48, 6.6, 0.84], [6.76, 4.45, 0.82], [4.22, 4.43, 0.76], [2.93, 6.63, 0.84], [1.69, 5.94, 2.9], [0.44, 8.13, 2.87], [2.94, 8.13, 2.87], [4.21, 5.94, 2.88], [2.96, 5.26, 4.93], [1.69, 7.44, 4.95], [4.21, 7.45, 4.94], [5.49, 5.27, 4.94], [4.24, 4.59, 6.98], [2.96, 6.74, 7.02], [5.47, 6.78, 7.01], [6.78, 4.6, 7.0], [2.94, 8.24, 9.02], [4.26, 6.05, 9.1], [1.69, 6.06, 9.17], [0.47, 8.32, 9.09], [4.22, 7.56, 11.0], [5.76, 5.39, 11.16], [3.04, 5.46, 11.24], [1.6, 7.44, 11.21], [2.5, 1.19, 11.29]], "top_of_the_easiest_route_A": [[-1.68, 2.92, 19.83], [3.37, 0.01, 19.83], [0.84, 1.46, 19.83], [1.68, 2.92, 20.98], [1.68, 0.0, 21.09], [-0.84, 1.46, 21.1], [-4.21, 7.3, 19.83], [0.84, 4.39, 19.83], [-1.69, 5.84, 19.83], [-0.84, 7.3, 20.98], [-0.84, 4.38, 21.09], [-3.37, 5.84, 21.1], [0.85, 7.3, 19.83], [5.9, 4.39, 19.83], [3.37, 5.84, 19.83], [4.21, 7.3, 20.98], [4.21, 4.38, 21.09], [1.68, 5.84, 21.1], [1.68, 2.92, 22.86], [2.97, 0.68, 22.65], [0.45, 0.78, 22.65], [-0.9, 2.92, 22.65], [-0.84, 7.3, 22.86], [0.45, 5.06, 22.65], [-2.08, 5.16, 22.65], [-3.43, 7.3, 22.65], [4.21, 7.3, 22.86], [5.5, 5.06, 22.65], [2.98, 5.16, 22.65], [1.63, 7.3, 22.65], [1.74, 2.87, 12.8], [1.71, -0.08, 12.84], [-0.83, 1.46, 12.78], [-1.66, 2.91, 14.01], [3.41, -0.0, 14.06], [0.86, 1.44, 14.01], [1.7, 2.9, 15.5], [1.7, -0.01, 15.53], [-0.83, 1.45, 15.5], [3.38, 2.92, 16.92], [3.38, -0.0, 16.94], [0.85, 1.46, 16.92], [1.69, 2.92, 18.34], [1.69, -0.0, 18.35], [-0.84, 1.46, 18.34], [-0.82, 7.28, 12.85], [-0.81, 4.37, 12.79], [-3.31, 5.85, 12.82], [-4.19, 7.3, 14.01], [0.87, 4.35, 14.01], [-1.66, 5.82, 14.02], [-0.83, 7.3, 15.52], [-0.82, 4.37, 15.51], [-3.35, 5.84, 15.52], [0.85, 7.29, 16.94], [0.86, 4.37, 16.92], [-1.67, 5.84, 16.93], [-0.84, 7.3, 18.34], [-0.84, 4.38, 18.34], [-3.36, 5.84, 18.35], [4.23, 7.34, 12.84], [4.23, 4.39, 12.78], [1.7, 5.83, 12.8], [0.86, 7.28, 14.05], [5.92, 4.37, 14.01], [3.39, 5.83, 14.01], [4.23, 7.29, 15.52], [4.23, 4.38, 15.51], [1.7, 5.83, 15.52], [5.91, 7.29, 16.92], [5.91, 4.38, 16.92], [3.38, 5.83, 16.93], [4.22, 7.3, 18.34], [4.22, 4.38, 18.34], [1.69, 5.83, 18.35], [2.92, 2.19, 0.84], [4.19, 0.04, 0.82], [1.65, 0.02, 0.76], [0.36, 2.22, 0.83], [-0.92, 1.51, 2.89], [-2.18, 3.7, 2.86], [0.34, 3.71, 2.86], [1.61, 1.51, 2.86], [0.32, 0.81, 4.92], [-0.97, 3.0, 4.91], [1.57, 3.0, 4.91], [2.84, 0.81, 4.9], [1.56, 0.11, 6.95], [0.24, 2.31, 6.93], [2.81, 2.3, 6.94], [4.06, 0.08, 6.94], [0.16, 3.8, 9.02], [1.45, 1.66, 8.93], [-1.09, 1.62, 9.06], [-2.33, 3.8, 9.03], [1.31, 3.24, 10.97], [0.05, 1.12, 11.07], [-1.2, 3.24, 11.17], [0.39, 6.57, 0.84], [1.66, 4.42, 0.83], [-0.88, 4.4, 0.77], [-2.16, 6.6, 0.83], [-3.44, 5.89, 2.88], [-4.7, 8.08, 2.87], [-2.18, 8.08, 2.87], [-0.91, 5.88, 2.88], [-2.21, 5.18, 4.92], [-3.47, 7.37, 4.92], [-0.93, 7.37, 4.93], [0.32, 5.18, 4.96], [-1.0, 4.5, 6.99], [-2.2, 6.68, 6.96], [0.3, 6.66, 7.05], [1.56, 4.47, 7.04], [-2.23, 8.11, 9.06], [-1.04, 5.97, 9.14], [-3.5, 5.96, 8.9], [-4.75, 8.1, 9.12], [-0.66, 7.58, 10.99], [0.13, 5.29, 11.26], [-2.76, 6.82, 11.16], [5.45, 6.57, 0.84], [6.72, 4.42, 0.83], [4.18, 4.4, 0.77], [2.89, 6.6, 0.83], [1.62, 5.88, 2.9], [0.36, 8.08, 2.87], [2.87, 8.08, 2.86], [4.14, 5.88, 2.87], [2.85, 5.16, 4.94], [1.58, 7.37, 4.94], [4.1, 7.36, 4.91], [5.38, 5.18, 4.93], [4.09, 4.45, 7.0], [2.8, 6.63, 6.98], [5.32, 6.66, 6.97], [6.62, 4.49, 7.0], [2.79, 8.09, 8.99], [4.03, 5.88, 9.03], [1.51, 5.92, 9.2], [0.36, 8.23, 9.02], [4.06, 7.25, 10.96], [5.26, 5.01, 11.17], [2.83, 5.12, 11.24], [1.63, 7.32, 11.25], [2.75, 1.06, 11.26]]}, "notes_on_the_results": {"doubts": ["For Ca on a site, at the interface: in its lowest form the two sides have sheared by 0.4 Å, which one defect couldn't do to a wide interface, so its energy depends on the cell's coverage."]}, "run_times": ["search for forms and paths on the learned potential PET-MAD, 15 runs (107 to 147 atoms): 2 to 3,245 s each on 8 vCPUs (AMD EPYC, Intel Xeon).", "search for forms and paths on the learned potential PET-MAD, 2 runs (146 to 148 atoms): 1,867 to 2,442 s each on 16 vCPUs (AMD EPYC, Intel Xeon).", "force constants on the learned potential PET-MAD, from which DFT's optimiser starts, 6 runs (146 to 147 atoms): 50 to 215 s each on 8 vCPUs (AMD EPYC, Intel Xeon).", "r²SCAN relaxations of forms, paths and saddles in the DFT code, 10 runs (146 to 147 atoms): 11 to 180 s each on one H100.", "r²SCAN single point, with a search for lower electronic states, in the DFT code, 13 runs (107 to 147 atoms): 39 to 95 s each on one H100.", "PBEsol stresses of the perfect crystal, for its lattice, in the DFT code (1 atoms): 4 s on 16 vCPUs (AMD EPYC).", "PBEsol single point, with a search for lower electronic states, in the DFT code, 8 runs (107 to 147 atoms): 24 to 35 s each on one H100.", "RPBE stresses of the perfect crystal, for its lattice, in the DFT code (1 atoms): 5 s on 16 vCPUs (AMD EPYC).", "RPBE single point, with a search for lower electronic states, in the DFT code, 8 runs (107 to 147 atoms): 25 to 35 s each on one H100.", "r²SCAN single point, with a search for lower electronic states, in the DFT code (147 atoms): 881 s on 16 vCPUs (AMD EPYC).", "PBEsol single point, with a search for lower electronic states, in the DFT code (147 atoms): 477 s on 16 vCPUs (AMD EPYC).", "RPBE single point, with a search for lower electronic states, in the DFT code (147 atoms): 590 s on 16 vCPUs (AMD EPYC).", "r²SCAN relaxations of forms, paths and saddles in the DFT code, 4 runs (107 to 108 atoms): 323 to 667 s each on 8 vCPUs (AMD EPYC 9755)."]}